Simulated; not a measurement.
{"formula": "HgNp2Br6", "space_group": "P-31m", "property": "refractive index and optical absorption", "method": {"name": "r²SCAN+rVV10 by independent particles, moved to HSE06's gap, without excitons, local fields, phonons or spin–orbit coupling", "program": "dft", "known_error": "We have no test on magnets, and in our tests on 54 other crystals with direct gaps over 1.2 eV, it missed the refractive index measured below the gap by 3% on average."}, "notes": ["In a magnet one shift for all transitions is crude, and those within an ion's own shell, which colour many such crystals, are missing. With Np, spin–orbit coupling could lower the edge by anything from almost nothing to about 1.2 eV, and no value from this spectrum is corrected for that. If p, d or f levels of Hg and Np form a band edge, spin–orbit coupling mixes them, which can brighten a weak or forbidden transition, though not one that parity forbids, and can shrink the spread between polarisations. r²SCAN+rVV10 misplaces the f levels of Np, so the transitions from or to them are unreliable.", "Spin–orbit coupling, which is left out, splits a partly filled f shell, and may change the gap and this spectrum markedly.", "The onsets share the error of HSE06's gap. We have no test on such magnets, and in our tests on four magnetic dioxides of actinides HSE06 missed the measured gap by 0.3 eV on average.", "The remaining notes are on the crystal's structure and ground state.", "A partly filled 5f shell has several states in r²SCAN, and a calculation can end in one that is up to 0.1 eV per atom above the lowest, with another gap and another ranking of the magnetic orders.", "The ground state's moments on neptunium are the spins alone, without the orbital moments that spin–orbit coupling brings. The real moments on neptunium, and their order, may be quite different, or they may vanish.", "r²SCAN puts the filled 5f levels of neptunium too high and the empty ones too low, so the real gap may be much wider than r²SCAN's, as it was by 1.5 to 2 eV in our tests of three dioxides.", "With spin–orbit coupling a gap in r²SCAN+rVV10 is usually too narrow, so it needn't be nearer the real one than the gap without.", "r²SCAN+rVV10 can choose the wrong magnetic order, or give one to a crystal that really has none."], "caution": "Some of these results are doubtful; see the notes after them.", "values": {"refractive_index_at_long_wavelengths": 1.87, "electronic_permittivity": 3.5, "refractive_index_at_589_nm": 1.93, "refractive_index_at_589_nm_by_polarisation": {"across c": 1.95, "along c": 1.89}, "birefringence_at_long_wavelengths": 0.041, "birefringence_at_589_nm": 0.052, "abbe_number": 21, "onset_of_direct_absorption_at_1_per_μm_eV": 3.22, "onset_above_band_gap_eV": 0.12, "onset_of_direct_absorption_at_10_per_μm_eV": 4.32, "direct_absorption_at_589_nm_per_μm": 0, "efficiency_of_an_ideal_solar_cell_0.5_μm_thick_by_direct_absorption_percent": 1.4}, "structure": {"cell": {"a": 7.674, "c": 7.034}, "sites": [["Hg", "1a", 0, 0, 0], ["Np", "2d", "1/3", "2/3", 0.5], ["Br", "6k", 0.3943, 0, 0.2602]], "relaxed_in": "r²SCAN+rVV10", "starting_structure": "a calculated one from the Alexandria database"}, "ground_state": {"method": "r²SCAN+rVV10", "program": "dft", "energy_above_hull_meV_per_atom": 172, "magnetic_order": "antiferromagnetic"}, "notes_on_the_results": {"notes": ["Every transition is moved up by 1.31 eV, which makes the least direct gap 3.21 eV, as in HSE06. The band gap in HSE06 is 3.10 eV, and without phonons nothing is absorbed between the two.", "The transition across r²SCAN+rVV10's least direct gap, at A, is weak: its Kane energy 2|p|²/m is 0.03 eV, as a mean over polarisations (0.04 across c and 0.00 along c). That is summed over the 2 transitions within about 0.03 eV of the lowest. No transition at that point up to 3.0 eV higher has a mean Kane energy of 1 eV.", "Some polarisation reaches 1 per μm at 3.21 eV, but from 3.36 to 3.62 eV none does, and only at 3.66 eV do they all. By axis, it is first reached at 3.21 eV across c and 3.66 eV along c. In between, the strongest absorption falls back to 0.13 per μm, at 3.59 eV.", "Up to 10 eV, the mean ε₂, smoothed by 0.1 eV, has peaks of 2.5 at 4.7 eV, 4.3 at 7.0 eV and 4.3 at 7.9 eV.", "Sunlight (AM1.5G) offers 1.3 mA/cm² above the band gap of 3.10 eV, of which a film 500 nm thick on a mirror, with no reflection at its front, absorbs 0.5 by direct transitions. With only the radiative loss of a perfect absorber with that gap, a film's efficiency would be 1.4%.", "A weaker band lies below the main absorption, and the onset at 1 per μm may be either's.", "The remaining notes are on the crystal's structure and ground state.", "The crystal's relaxation moved far from the starting structure.", "The crystal's strongest bonds, judged by their lengths, formed layers before its relaxation, and now form a three-dimensional network."]}, "run_times": {"this_property": ["HSE06 single point with band energies, 2 runs (9 atoms, 3×3×3 k-mesh, bands at 5 k-points, spin-polarised): 3.9 to 7.2 min each on 16 vCPUs (Intel Xeon).", "PBEsol+U single point, 2 runs (9 atoms, 2×2×2 k-mesh, spin-polarised): 40 to 76 s each on 4 vCPUs (Intel Xeon).", "PBEsol+U search for the lowest filling of the orbitals (9 atoms, 2×2×2 k-mesh, spin-polarised, light settings): 2.4 min on 4 vCPUs (Intel Xeon).", "r²SCAN+rVV10 single point with independent-particle optics, 2 runs (9 atoms, 150 k-points, spin-polarised): 47 s (1 k-point for the optics, 44 empty bands) and 4.9 min (85 empty bands, k·p interpolation between the k-points) on 16 vCPUs (Intel Xeon).", "Together these used 4.8 vCPU-hours."]}}